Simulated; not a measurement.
{"formula": "CoPt2", "space_group": "Immm", "property": "orbital make-up of the electronic states", "method": {"name": "r²SCAN, with Löwdin's projections of the states", "program": "our DFT code", "known_error": "In our tests on 61 crystals, our DFT code and VASP agreed within 0.05 eV on a centre and 1 point on a share nine times in ten, but another choice of orbitals often changes a share by 10 to 60% of itself, and typically moves a centre by 0.1 eV, or by 0.3 for an early metal's d and 0.7 for a metal's p."}, "notes": ["Our DFT code projects the states on free atoms' orbitals, made orthogonal by Löwdin's method, and our own script averages over energy, so counts and shares are approximate.", "A shell's centre is the mean energy of the middle 80% of its filled states, over all its element's atoms, and its marks are the means around their 10% and 90% points. Its count includes its share of the bonds, so a formally empty shell has one too.", "Energies are from the Fermi level, and states are counted down to −12 eV. A shell may have gaps between its marks, so its centre is a mean and needn't be a level. Weight in a distant band can pull a mark far out, and the centre too.", "Densities of states are of both spins, and are converged to about 5%, except beside narrow peaks and in dips. Those at the Fermi level are averaged over about 0.1 eV, so beside a steep edge they take in its tail.", "The rest of the states lies in shells that aren't named, such as most elements' outer s, or in no orbital, as between the atoms. Most metals' empty p shells aren't projected on, so their neighbours' counts and shares take in part of that weight.", "These states are calculated without spin–orbit coupling, which would split Pt 5d.", "The remaining notes are on the crystal's structure and ground state.", "r²SCAN puts the magnetic metals Cr, Fe and Co too low in energy beside many of their compounds, so one that has been made can seem unstable, most of all where that element is among its competing phases.", "r²SCAN can give a metal moments that are too large, or that the real one lacks, and can choose the wrong order."], "caution": "The crystal's structure or ground state is in some doubt; see the notes after the results.", "values": {"filled_shells": {"Co 3d": {"electrons_per_atom": 7.6, "centre_eV": -2.7, "lower_mark_eV": -5.1, "upper_mark_eV": -0.7}, "Pt 5d": {"electrons_per_atom": 9.0, "centre_eV": -3.57, "lower_mark_eV": -6.1, "upper_mark_eV": -0.8}}, "states_at_the_fermi_level_per_eV_per_atom": 0.66, "mean_states_per_eV_per_atom_in_ranges_from_the_fermi_level": {"−1.5 to 0 eV": 1.33, "−0.3 to 0 eV": 0.77, "0 to 0.3 eV": 0.69, "0 to 1.5 eV": 0.8}, "shares_at_the_fermi_level_percent": {"Pt 5d": 49, "Co 3d": 40, "the rest": 11}, "states_at_the_fermi_level_per_eV_per_atom_of_its_element": {"Co 3d": 0.8, "Pt 5d": 0.49}}, "structure": {"cell": {"a": 2.708, "b": 3.774, "c": 8.272}, "sites": [["Co", "2a", 0, 0, 0], ["Pt", "4i", 0, 0, 0.3391]], "relaxed_in": "r²SCAN", "starting_structure": "a calculated one from the Alexandria database"}, "ground_state": {"method": "r²SCAN", "program": "our DFT code", "energy_above_hull_meV_per_atom": 51, "magnetic_order": "ferromagnetic"}, "notes_on_the_results": {"notes": ["Within 1.5 eV of the Fermi level the density of states, per eV and atom and averaged over about 0.1 eV, is highest (1.66) at −0.65 eV. Within 1.5 eV of the Fermi level it is lowest (0.47) at the upper end of that range.", "The remaining notes are on the crystal's structure and ground state.", "The crystal lies 51 meV per atom above another structure of this formula, one from Alexandria in space group I4/mmm."]}, "run_times": {"this_property": ["Our DFT code, r²SCAN single point with density of states (3 atoms, 14×14×14 k-mesh, 25×25×25 k-mesh for the density of states, spin-polarised): 42 s on 16 vCPUs (AMD EPYC)."]}}